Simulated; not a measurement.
{"material": "amorphous SiO₂/largely crystalline HfO₂ with an oxide layer of 75% Yb and 25% Mg", "family": "dipole layers between amorphous silica and largely crystalline hafnia", "design": {"dopant": "Mg", "codopant": "Yb", "share": 75}, "added_cations_1e14_per_cm2": {"Mg": 1.81, "Yb": 5.44}, "method": "Learned potentials made this structure. NEP89 quenched the two films, and PET-MAD relaxed them, and then, with every mass set to 25 u, melted the middle of the stack at 5000 K, held it at 3200 K for 4.5 ps, cooled it to 1400 K in 9 ps and then to 100 K, and relaxed it. r²SCAN in VASP at 420 eV (PAW, Γ point, dipole correction) then relaxed it for up to 12 steps, towards 0.12 eV/Å. Atoms tagged 0 stayed where the potentials put them, and those tagged 2 moved as one body. A threshold shift is the vacuum step of a blank, which is the same stack with a layer of HfO₂, less this stack's. The learned potential is poor for open 4f shells, so it melted Lu in place of Yb, and only the DFT relaxation tells the two apart. There Yb is trivalent, with its 4f electrons held in the core, so their levels are left out of the gap. Our DFT code has no PAW file of Eu, Gd or Yb with 4f in the core, so VASP calculated these cells. The undoped ones are our DFT code's.", "check_against_measurements": "This method missed its check: for six elements, differences between mean shifts were 0.32 V off, where 0.25 was allowed and predicting no change gives 0.44. That supports a large change's direction, and not its size. The other quantities are unchecked. No measured shift was compared for Yb.", "limits": "There is no silicon channel, gate metal or fixed charge, and the layer was put at the interface by hand. The potentials have no explicit long-range electrostatics. PET-MAD's energies favour large dipoles more than r²SCAN's do, so it probably exaggerates differences between layers. The slab's free faces can set its gap. The melt's height is fixed by an assumed volume for each oxide, which the added thickness mostly repeats.", "note": "This is one small glass. Its step scatters from glass to glass by 0.6 to 1.2 V, depending on the layer, so only the mean of many is a prediction. A state's shares are of its weight inside VASP's PAW spheres, and another division would give other shares.", "zero_of_the_shifts": "The blank only adds HfO₂ to HfO₂, which should shift nothing, yet its vacuum step lies 0.26 ± 0.05 V from that of the stack with no layer, for an unknown cause. So the zero of these shifts is unsure by about that much, and those from the blank were mostly more negative than the measured ones.", "threshold_shift_of_all_cells_V": {"mean": -0.277, "standard_error": 0.067, "cells": 126, "mean_from_the_stack_with_no_layer": -0.003}, "r2SCAN": {"vacuum_step_hafnia_less_silica_eV": -0.646, "slab_gap_eV": 3.911, "highest_filled_state_shares": {"Si": 0.0, "O": 0.92, "Hf": 0.02, "Yb": 0.06, "Mg": 0.0}, "lowest_empty_state_shares": {"Si": 0.11, "O": 0.36, "Hf": 0.33, "Yb": 0.18, "Mg": 0.02}, "threshold_shift_V": -1.22, "largest_force_left_eV_per_angstrom": 0.471, "dopants": {"Mg": {"effective_coordination_number": 3.92, "oxygen_bond_angstrom": 2.02, "share_of_its_oxygens_on_Si": 0.0, "share_of_its_oxygens_on_Hf": 0.75}, "Yb": {"effective_coordination_number": 5.13, "oxygen_bond_angstrom": 2.193, "share_of_its_oxygens_on_Si": 0.36, "share_of_its_oxygens_on_Hf": 0.59}}, "Si_O_Si_bridges": 46, "oxygens_on_one_Si": 5, "O_O_bonds": 0}, "structure_from_the_learned_potentials": {"cell_angstrom": [10.5, 10.5, 29.0], "elements": "Si O O O O Si O Si O O O O O O O O Si O O O O Si Si O Si Si Si Si O O O O O O O O O Si O O O Si Si O O O Si O Si Si Si Si O O Si O O O O O O O Si Si O O Si Si O Si O O O O O O O Hf O O O O O O Hf Hf Hf Hf Hf Hf Hf O O Hf Hf Hf Hf Hf Hf Hf Hf Hf Hf O O O O O Hf O O O Hf O O Hf O O O O O O O O O O O O O Hf O O Hf O O O O O Hf O O O O O Yb O Yb O Yb O Mg O O O Yb O O O Yb O Mg O Yb", "tags": "0000011001100101111111111000100010000001101111100111010010010100111111102211121211121211122221211111122122122111212211122212221222112222111221121111111111111111111", "positions_angstrom": [[9.438, 1.567, 7.446], [3.667, 6.087, 7.605], [10.252, 8.343, 5.825], [7.912, 2.169, 7.598], [0.241, 3.894, 8.727], [1.884, 5.564, 12.034], [3.103, 1.992, 13.203], [0.986, 3.529, 7.353], [6.335, 0.138, 7.36], [3.766, 3.749, 11.123], [6.074, 10.341, 10.681], [3.45, 8.221, 9.128], [4.907, 9.695, 5.468], [1.498, 2.067, 10.895], [9.073, 8.654, 8.324], [9.224, 0.947, 13.738], [9.09, 4.735, 12.782], [6.199, 2.287, 11.819], [1.275, 5.555, 10.513], [5.371, 10.15, 13.253], [3.494, 6.091, 12.226], [6.205, 6.893, 10.827], [6.382, 3.075, 13.221], [7.296, 9.14, 15.348], [10.354, 5.044, 9.831], [6.342, 1.71, 7.715], [2.511, 9.424, 8.538], [1.383, 8.343, 6.028], [9.005, 6.438, 12.952], [2.467, 2.821, 7.476], [5.47, 8.047, 7.408], [5.261, 2.635, 6.899], [5.026, 4.093, 13.404], [9.355, 0.16, 6.665], [1.267, 4.969, 6.679], [10.402, 2.577, 6.59], [9.43, 6.233, 9.065], [3.481, 10.419, 5.88], [10.253, 1.352, 8.84], [1.681, 10.236, 9.663], [5.311, 6.495, 9.562], [2.72, 5.62, 6.358], [2.964, 2.331, 11.607], [9.521, 4.537, 11.191], [5.942, 1.992, 9.248], [5.76, 8.006, 11.903], [9.329, 10.28, 12.626], [7.583, 8.795, 6.08], [6.082, 9.27, 6.545], [5.526, 1.36, 10.649], [6.257, 9.565, 12.099], [9.022, 7.671, 9.596], [2.229, 6.995, 5.595], [10.002, 7.953, 10.87], [9.071, 9.065, 6.736], [2.196, 9.582, 5.31], [7.657, 4.056, 13.091], [1.453, 8.596, 7.634], [3.56, 4.339, 5.692], [7.564, 7.48, 10.237], [3.37, 10.364, 7.52], [1.091, 6.828, 12.771], [4.518, 7.212, 8.417], [3.714, 2.834, 6.379], [6.301, 2.113, 14.481], [6.015, 5.464, 11.582], [10.154, 7.552, 12.442], [4.575, 4.845, 12.0], [10.094, 0.314, 11.286], [0.623, 0.884, 10.151], [3.929, 1.258, 10.838], [3.457, 1.497, 5.449], [0.279, 9.787, 21.664], [3.783, 2.013, 21.872], [2.733, 5.663, 15.241], [8.004, 0.353, 17.715], [5.439, 3.282, 20.065], [7.282, 0.541, 23.252], [3.54, 2.096, 16.235], [7.278, 9.786, 21.665], [1.972, 3.346, 19.9], [8.997, 6.661, 16.067], [2.009, 8.923, 20.051], [5.53, 6.948, 23.683], [7.125, 4.541, 19.567], [3.781, 0.539, 23.251], [8.941, 2.076, 18.357], [7.372, 9.782, 19.42], [1.779, 9.583, 16.427], [2.03, 8.378, 22.148], [9.031, 3.131, 22.168], [9.028, 4.505, 23.637], [2.031, 1.691, 23.688], [9.127, 7.327, 17.947], [5.53, 8.378, 22.148], [0.192, 9.932, 19.554], [0.002, 2.214, 14.876], [5.146, 2.006, 17.963], [3.884, 4.8, 19.634], [2.05, 2.46, 17.852], [3.946, 9.836, 19.563], [7.279, 5.797, 23.262], [3.78, 5.798, 23.262], [3.368, 8.812, 17.871], [9.029, 6.946, 23.683], [5.529, 9.752, 23.615], [3.426, 1.162, 18.747], [2.028, 4.505, 23.637], [5.531, 3.129, 22.169], [7.113, 3.051, 18.094], [5.53, 8.683, 20.046], [0.147, 3.291, 18.142], [0.28, 5.797, 23.261], [0.951, 0.696, 18.125], [3.778, 4.537, 21.683], [0.281, 0.541, 23.251], [7.297, 8.27, 18.007], [0.319, 8.673, 17.9], [7.865, 9.654, 12.338], [0.279, 4.539, 21.682], [5.53, 4.506, 23.636], [7.28, 4.539, 21.682], [8.784, 5.76, 19.149], [0.28, 2.016, 21.872], [9.033, 9.75, 23.616], [2.029, 6.947, 23.681], [3.562, 9.426, 15.362], [3.78, 7.261, 21.866], [0.279, 7.26, 21.864], [9.03, 8.376, 22.148], [9.128, 8.554, 19.922], [8.982, 3.391, 20.052], [2.032, 3.13, 22.168], [9.031, 1.69, 23.69], [7.28, 7.26, 21.865], [7.282, 2.015, 21.874], [1.44, 7.874, 15.55], [3.791, 3.72, 17.976], [0.341, 4.741, 19.499], [5.533, 1.69, 23.69], [2.031, 9.752, 23.616], [5.588, 5.755, 19.248], [9.106, 0.669, 19.851], [3.775, 9.786, 21.663], [5.586, 8.793, 16.621], [9.165, 2.122, 16.226], [3.083, 3.696, 14.749], [5.737, 0.517, 19.235], [0.595, 5.788, 15.72], [0.5, 6.065, 17.843], [1.901, 7.463, 18.589], [1.126, 0.612, 15.322], [10.013, 4.18, 13.984], [10.111, 8.952, 13.233], [7.603, 0.644, 15.588], [2.196, 5.905, 19.685], [5.598, 0.562, 16.521], [5.433, 7.186, 15.244], [4.327, 0.781, 14.659], [1.282, 3.442, 15.895], [7.476, 7.279, 14.955], [1.876, 4.212, 12.859], [3.482, 7.419, 14.468]]}, "structure_after_r2SCAN": {"cell_angstrom": [10.5, 10.5, 29.0], "elements": "Si O O O O Si O Si O O O O O O O O Si O O O O Si Si O Si Si Si Si O O O O O O O O O Si O O O Si Si O O O Si O Si Si Si Si O O Si O O O O O O O Si Si O O Si Si O Si O O O O O O O Hf O O O O O O Hf Hf Hf Hf Hf Hf Hf O O Hf Hf Hf Hf Hf Hf Hf Hf Hf Hf O O O O O Hf O O O Hf O O Hf O O O O O O O O O O O O O Hf O O Hf O O O O O Hf O O O O O Yb O Yb O Yb O Mg O O O Yb O O O Yb O Mg O Yb", "tags": "0000011001100101111111111000100010000001101111100111010010010100111111102211121211121211122221211111122122122111212211122212221222112222111221121111111111111111111", "positions_angstrom": [[9.438, 1.567, 7.446], [3.667, 6.087, 7.605], [10.252, 8.343, 5.825], [7.912, 2.169, 7.598], [0.241, 3.894, 8.727], [1.88, 5.532, 11.892], [3.116, 2.06, 13.153], [0.986, 3.529, 7.353], [6.335, 0.138, 7.36], [3.855, 3.883, 10.974], [6.02, 10.485, 10.659], [3.45, 8.221, 9.128], [4.907, 9.695, 5.468], [1.474, 2.179, 10.797], [9.073, 8.654, 8.324], [9.071, 0.935, 13.51], [9.032, 4.751, 12.684], [6.186, 2.417, 11.792], [1.266, 5.593, 10.394], [5.828, 10.37, 13.289], [3.438, 6.157, 12.126], [6.2, 7.001, 10.807], [6.301, 3.178, 13.217], [7.299, 8.968, 15.072], [10.331, 5.046, 9.787], [6.342, 1.71, 7.715], [2.511, 9.424, 8.538], [1.383, 8.343, 6.028], [8.927, 6.452, 12.848], [2.467, 2.821, 7.476], [5.47, 8.047, 7.408], [5.261, 2.635, 6.899], [4.963, 4.215, 13.334], [9.355, 0.16, 6.665], [1.267, 4.969, 6.679], [10.402, 2.577, 6.59], [9.43, 6.233, 9.065], [3.481, 10.419, 5.88], [10.253, 1.352, 8.84], [1.732, 10.27, 9.648], [5.309, 6.505, 9.569], [2.72, 5.62, 6.358], [2.883, 2.581, 11.6], [9.482, 4.53, 11.115], [5.924, 2.067, 9.223], [5.72, 8.168, 11.816], [9.368, 10.238, 12.483], [7.583, 8.795, 6.08], [6.082, 9.27, 6.545], [5.455, 1.505, 10.643], [6.381, 9.666, 12.002], [9.03, 7.673, 9.584], [2.229, 6.995, 5.595], [10.046, 7.933, 10.826], [9.071, 9.065, 6.736], [2.196, 9.582, 5.31], [7.611, 4.129, 13.108], [1.453, 8.596, 7.634], [3.56, 4.339, 5.692], [7.559, 7.524, 10.186], [3.37, 10.364, 7.52], [1.006, 6.677, 12.718], [4.518, 7.212, 8.417], [3.714, 2.834, 6.379], [6.137, 2.273, 14.503], [6.044, 5.621, 11.634], [10.13, 7.526, 12.396], [4.59, 4.958, 11.916], [10.212, 0.303, 11.236], [0.684, 0.931, 10.114], [3.87, 1.437, 10.85], [3.457, 1.497, 5.449], [0.179, 9.727, 21.223], [3.683, 1.953, 21.431], [2.626, 5.541, 15.009], [7.876, 0.275, 17.352], [5.326, 3.216, 19.635], [7.182, 0.481, 22.812], [3.414, 1.794, 16.054], [7.178, 9.727, 21.225], [1.915, 3.284, 19.506], [8.906, 6.505, 15.749], [1.918, 8.818, 19.625], [5.43, 6.888, 23.243], [7.015, 4.471, 19.149], [3.681, 0.479, 22.81], [8.796, 2.012, 17.973], [7.289, 9.706, 19.036], [1.659, 9.51, 16.062], [1.93, 8.318, 21.708], [8.93, 3.071, 21.727], [8.928, 4.445, 23.196], [1.931, 1.631, 23.247], [9.042, 7.235, 17.587], [5.43, 8.318, 21.707], [0.109, 9.832, 19.144], [-0.051, 2.133, 14.624], [5.062, 1.887, 17.624], [3.789, 4.715, 19.19], [1.966, 2.325, 17.59], [3.848, 9.76, 19.159], [7.179, 5.737, 22.822], [3.679, 5.738, 22.821], [3.278, 8.777, 17.439], [8.929, 6.886, 23.242], [5.428, 9.692, 23.174], [3.379, 1.14, 18.551], [1.928, 4.445, 23.196], [5.431, 3.07, 21.728], [6.984, 2.972, 17.705], [5.426, 8.607, 19.611], [0.054, 3.142, 17.839], [0.18, 5.737, 22.82], [0.999, 0.515, 17.715], [3.678, 4.478, 21.242], [0.181, 0.481, 22.81], [7.232, 8.166, 17.685], [0.182, 8.594, 17.503], [7.991, 9.542, 11.999], [0.179, 4.479, 21.241], [5.43, 4.446, 23.196], [7.18, 4.479, 21.241], [8.681, 5.67, 18.785], [0.18, 1.956, 21.432], [8.933, 9.69, 23.175], [1.929, 6.887, 23.241], [3.373, 9.341, 14.886], [3.68, 7.201, 21.426], [0.179, 7.2, 21.424], [8.93, 8.316, 21.708], [9.047, 8.481, 19.527], [8.845, 3.317, 19.64], [1.932, 3.07, 21.727], [8.931, 1.63, 23.249], [7.18, 7.2, 21.424], [7.182, 1.955, 21.433], [1.358, 7.726, 15.32], [3.705, 3.652, 17.493], [0.217, 4.655, 19.103], [5.433, 1.63, 23.25], [1.931, 9.692, 23.176], [5.482, 5.664, 18.8], [9.069, 0.598, 19.428], [3.675, 9.726, 21.222], [5.585, 8.638, 16.331], [9.069, 2.046, 15.91], [3.186, 3.585, 14.784], [5.664, 0.428, 18.873], [0.505, 5.668, 15.406], [0.369, 5.977, 17.506], [1.807, 7.38, 18.145], [0.969, 0.493, 14.924], [10.063, 4.178, 13.777], [10.14, 8.936, 13.165], [7.473, 0.521, 15.22], [2.124, 5.814, 19.232], [5.492, 0.362, 16.209], [5.359, 7.073, 14.945], [4.235, 0.66, 14.402], [1.256, 3.291, 15.65], [7.416, 7.12, 14.625], [1.967, 4.081, 12.557], [3.373, 7.296, 14.257]]}, "run_times": ["melt and quench of 2 cells with the learned potential PET-MAD, 64 runs (163 atoms): 2,110 to 5,695 s each on 4 vCPUs (AMD EPYC, Intel Xeon).", "r²SCAN relaxation in VASP, 128 runs (163 atoms): 940 to 15,876 s each on 16 vCPUs (AMD EPYC, Intel Xeon).", "HSE06 single point in VASP, 4 runs (163 atoms): 1,570 to 2,206 s each on 16 vCPUs (AMD EPYC)."]}